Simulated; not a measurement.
{"formula": "Li2Y2US6", "space_group": "C2/m", "property": "altermagnetism and spin splitting", "method": {"name": "r²SCAN", "program": "dft", "known_error": "Its classing of a given order agreed with a second analysis for all 137 antiferromagnets in our tests, so it is as sure as the calculated order and structure."}, "notes": ["These values belong to the calculated collinear order, which may well not be the real one, and another order would have others.", "The values leave out spin–orbit coupling.", "The remaining notes are on the crystal's structure and ground state.", "A partly filled 5f shell has several states in r²SCAN, and a calculation can end in one that is up to 0.1 eV per atom above the lowest, with another gap and another ranking of the magnetic orders.", "The moments on uranium are the spins alone, without the orbital moment, which opposes the spin and is usually as large or larger. The real moments on uranium, and their order, may be quite different, or they may vanish.", "r²SCAN puts the filled 5f levels of uranium too high and the empty ones too low, so the real gap may be much wider than r²SCAN's.", "With spin–orbit coupling a gap in r²SCAN is usually too narrow, so it needn't be nearer the real one than the gap without.", "r²SCAN can choose the wrong magnetic order, or give one to a crystal that really has none."], "caution": "The crystal's structure or ground state is in some doubt; see the notes after the results.", "structure": {"cell": {"a": 6.865, "b": 11.923, "c": 6.521, "beta": 110.03}, "sites": [["Li", "4g", 0, 0.1721, 0], ["Y", "4h", 0, 0.3347, 0.5], ["U", "2c", 0, 0, 0.5], ["S", "4i", 0.2445, 0, 0.2576], ["S", "8j", 0.2406, 0.1692, 0.7435]], "relaxed_in": "r²SCAN", "starting_structure": "a calculated one from the Alexandria database"}, "values": {"is_altermagnet": false, "largest_spin_moment_within_a_sphere_μB": 1.89}, "ground_state": {"method": "r²SCAN", "program": "dft", "energy_above_hull_meV_per_atom": 31, "magnetic_order": "antiferromagnetic", "kind_of_order_is_decided_in_this_method": false}, "notes_on_the_results": {"notes": ["In the calculated order, spins are opposed in all of the U–U pairs at 6.52 Å and in 2/3 at 6.87 Å. The real crystal's pattern can be another.", "It isn't an altermagnet, since a translation takes one spin's atoms to the other's, which makes the two spins' bands the same at every k-point. None of the orders that were searched is one.", "The remaining notes are on the crystal's structure and ground state.", "The magnetic order is undecided, since the lowest states are too close to rank with confidence.", "The gap depends on the order: in r²SCAN and on the same k-points, another state, with a net moment of 2.0 μB per formula unit, has a gap that is 0.13 eV narrower.", "In its magnetic order, a distortion strains the crystal by up to 0.2% and shifts atoms by up to 0.01 Å, which is averaged out in the structure that is given."]}}